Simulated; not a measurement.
{"series": "GaN with 8 Ca on cation sites and 8 Zr on cation sites, in a cell of 48 formula units, as a film", "what_changes": "the strain", "about": "These values are gathered from the members' own records, and the series may have further members that aren't given here. A pair of members is compared in the methods that have both. The methods disagree on it if two put it in opposite orders, each by more than any stated margin, and it's otherwise too close to tell if one is within that margin. Signs are counted likewise. A percentage is null where the mean size is within the margin. Agreement between methods doesn't show that they're right.", "quantities": [{"quantity": "the wurtzite phase's gap, in eV", "methods_and_checks": ["DFT, from structures that the learned potential PET-MAD proposed. Each semilocal functional has its own relaxations, and any other method is a single point on those of r²SCAN+rVV10. A film is a bulk cell, strained from its own composition's stress-free wurtzite phase. The gap counts a defect's level. The nearest checks against measurements follow. The HSE06 gap, against AlScN, AlBN, AlYN and ZnMgO films: 12% off on 13 values (mark 10%); the changes are 39% off; 7 of 8 go the right way. This missed our marks."], "agreement": {"margin": 0.03, "all methods": {"on_each_pair's_order": {"agree": 3, "disagree": 0}}, "r²SCAN against r²SCAN+rVV10": {"on_each_pair's_order": {"agree": 3, "disagree": 0}, "mean_difference": 0.00333, "mean_absolute_difference_as_percent_of_the_mean_size": 0.2}, "PBEsol against r²SCAN+rVV10": {"on_each_pair's_order": {"agree": 3, "disagree": 0}, "mean_difference": -0.38, "mean_absolute_difference_as_percent_of_the_mean_size": 22.4}, "LDA against r²SCAN+rVV10": {"on_each_pair's_order": {"agree": 3, "disagree": 0}, "mean_difference": -0.243, "mean_absolute_difference_as_percent_of_the_mean_size": 14.3}, "HSE06 against r²SCAN+rVV10": {"on_each_pair's_order": {"agree": 3, "disagree": 0}, "mean_difference": 0.787, "mean_absolute_difference_as_percent_of_the_mean_size": 46.3}}}, {"quantity": "the barrier to uniform reversal by the layered hexagonal structure, in meV per formula unit"}, {"quantity": "the barrier on the lowest free path found, in meV per formula unit"}, {"quantity": "the polarisation that reverses by the layered hexagonal structure, in μC/cm²", "methods_and_checks": ["DFT, from structures that the learned potential PET-MAD proposed. Each semilocal functional has its own relaxations, and any other method is a single point on those of r²SCAN+rVV10. A film is a bulk cell, strained from its own composition's stress-free wurtzite phase. The nearest checks against measurements follow, for r²SCAN+rVV10. The polarisation, against the remanent one of AlScN, AlBN, AlYN, AlGdN, GaScN and ZnMgO films: 7% off on 15 values (mark 10%); the changes are 37% off; 6 of 6 go the right way. This met our marks."], "agreement": {"margin": 0.3, "all methods": {"on_each_pair's_order": {"agree": 3, "disagree": 0}}, "r²SCAN against r²SCAN+rVV10": {"on_each_pair's_order": {"agree": 3, "disagree": 0}, "mean_difference": -0.1, "mean_absolute_difference_as_percent_of_the_mean_size": 0.3}, "PBEsol against r²SCAN+rVV10": {"on_each_pair's_order": {"agree": 3, "disagree": 0}, "mean_difference": 0.1, "mean_absolute_difference_as_percent_of_the_mean_size": 0.1}, "LDA against r²SCAN+rVV10": {"on_each_pair's_order": {"agree": 3, "disagree": 0}, "mean_difference": 1.7, "mean_absolute_difference_as_percent_of_the_mean_size": 1.5}}}]}